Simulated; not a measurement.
{"formula": "CeMoO4Cl", "space_group": "Pc", "property": "electric field gradients and quadrupole couplings", "method": {"name": "r²SCAN+U (U = 1 eV on Ce and 2.7 eV on Mo)", "program": "dft", "known_error": "In our tests on 74 crystals, none a known magnet or with a U, 83 quadrupole couplings lay typically 10% from the measured ones, but small ones can be far off, and in four salts with nearly degenerate d orbitals Fe's Mössbauer splittings were mostly 1.6 to 3 times too large."}, "notes": ["The gradients are for atoms at rest. Vzz is the tensor's principal value of largest size. A coupling is the size of eQVzz/h, for the isotope's tabulated quadrupole moment Q (Stone, IAEA, INDC(NDS)-0833, 2021). A site's number counts its element's sites in the structure's order.", "Spin–orbit coupling is left out, which can move the gradients at and beside Ce. In our tests it moved some heavy elements' by next to nothing, and Bi's in Bi₂Se₃ by over half.", "The gradients are those of the magnetic state, whose order, uneven filling of the orbitals or slight distortion can give a site a gradient or an asymmetry that the structure's symmetry forbids. Where it makes a site's atoms differ, the largest is given. An NQR line leaves out the hyperfine field of that order, which would split it.", "The remaining notes are on the crystal's structure and ground state.", "In our tests on UO₂, CeO₂ and CeF₃, the gap in r²SCAN+U was about 1 to 3 eV too narrow (against the measured gaps in Chen and Kaltsoyannis, J. Phys. Chem. C 126, 11426, 2022; Lukens et al., Chemical Science, 2023; and Itoh et al., Journal of Luminescence, 2009).", "r²SCAN+U can choose the wrong magnetic order, or give one to a crystal that really has none."], "caution": "Some of these results are doubtful; see the notes after them.", "values": {"sites": {"Ce1": {"Vzz_1e21_V_per_m2": null}, "Ce2": {"Vzz_1e21_V_per_m2": null}, "Mo1": {"Vzz_1e21_V_per_m2": 9.29, "asymmetry": 0.07, "isotope": "95Mo", "quadrupole_coupling_size_MHz": 4.94, "highest_NQR_line_MHz": 1.48}, "Mo2": {"Vzz_1e21_V_per_m2": 9.59, "asymmetry": 0.31, "isotope": "95Mo", "quadrupole_coupling_size_MHz": 5.1, "highest_NQR_line_MHz": 1.5}, "O1": {"Vzz_1e21_V_per_m2": 3.5, "asymmetry": 0.73, "isotope": "17O", "quadrupole_coupling_size_MHz": 2.17, "highest_NQR_line_MHz": 0.6}, "O2": {"Vzz_1e21_V_per_m2": 3.45, "asymmetry": 0.74, "isotope": "17O", "quadrupole_coupling_size_MHz": 2.14, "highest_NQR_line_MHz": 0.589}, "O3": {"Vzz_1e21_V_per_m2": -2.66, "asymmetry": 0.84, "isotope": "17O", "quadrupole_coupling_size_MHz": 1.65, "highest_NQR_line_MHz": 0.447}, "O4": {"Vzz_1e21_V_per_m2": 2.73, "asymmetry": 0.46, "isotope": "17O", "quadrupole_coupling_size_MHz": 1.69, "highest_NQR_line_MHz": 0.488}, "O5": {"Vzz_1e21_V_per_m2": 2.68, "asymmetry": 0.49, "isotope": "17O", "quadrupole_coupling_size_MHz": 1.66, "highest_NQR_line_MHz": 0.478}, "O6": {"Vzz_1e21_V_per_m2": -2.84, "asymmetry": 0.73, "isotope": "17O", "quadrupole_coupling_size_MHz": 1.76, "highest_NQR_line_MHz": 0.487}, "O7": {"Vzz_1e21_V_per_m2": 3.38, "asymmetry": 0.69, "isotope": "17O", "quadrupole_coupling_size_MHz": 2.09, "highest_NQR_line_MHz": 0.583}, "O8": {"Vzz_1e21_V_per_m2": 3.5, "asymmetry": 0.84, "isotope": "17O", "quadrupole_coupling_size_MHz": 2.17, "highest_NQR_line_MHz": 0.589}, "Cl1": {"Vzz_1e21_V_per_m2": -3.29, "asymmetry": 0.67, "Vzz_axis": "at 69° to its shortest bond (to Ce)", "isotope": "35Cl", "quadrupole_coupling_size_MHz": 6.49, "highest_NQR_line_MHz": 3.48}, "Cl2": {"Vzz_1e21_V_per_m2": -3.22, "asymmetry": 0.76, "Vzz_axis": "at 70° to its shortest bond (to Ce)", "isotope": "35Cl", "quadrupole_coupling_size_MHz": 6.36, "highest_NQR_line_MHz": 3.47}}}, "structure": {"cell": {"a": 9.585, "b": 5.846, "c": 7.906, "beta": 90.02}, "sites": [["Ce", "2a", 0, 0.053, 0], ["Ce", "2a", 0.419, 0.4463, 0.2489], ["Mo", "2a", 0.5666, 0.0019, 0.0325], ["Mo", "2a", 0.8526, 0.494, 0.7816], ["O", "2a", 0.4745, 0.2686, 0.5256], ["O", "2a", 0.4811, 0.2619, 0.9672], ["O", "2a", 0.5534, 0.0662, 0.2518], ["O", "2a", 0.6733, 0.5079, 0.2438], ["O", "2a", 0.7459, 0.016, 0.4973], ["O", "2a", 0.8649, 0.4318, 0.0013], ["O", "2a", 0.9391, 0.2311, 0.2757], ["O", "2a", 0.9441, 0.2388, 0.7177], ["Cl", "2a", 0.1876, 0.4852, 0.9961], ["Cl", "2a", 0.2316, 0.0113, 0.2487]], "relaxed_in": "r²SCAN+U (U = 1 eV on Ce and 2.7 eV on Mo)", "starting_structure": "a measured one from the Crystallography Open Database"}, "ground_state": {"method": "r²SCAN+U", "program": "dft", "energy_above_hull_meV_per_atom": 0, "magnetic_order": "ferromagnetic", "kind_of_order_is_decided_in_this_method": false}, "notes_on_the_results": {"notes": ["In 10²¹ V/m², Vzz comes out as −9.07 (asymmetry 0.44) at Ce1 and −9.49 (asymmetry 0.42) at Ce2. That isn't given as a value, since the f shell may be partly filled, and this calculation can't be relied on for which of its orbitals are filled.", "By Löwdin's projections, Cl1's p orbital along the axis of Vzz holds 1.87 electrons, and the two across it 1.81 each on average; Cl2's p orbital along the axis of Vzz holds 1.87 electrons, and the two across it 1.81 each on average. These counts move charge from anions to cations, so they compare only between sites with like neighbours, and to about 0.03 electron. In our tests an imbalance of under 0.2 electron followed the gradient poorly.", "Where the asymmetry is near 1, Vzz's sign and axis say little.", "The remaining notes are on the crystal's structure and ground state.", "The magnetic order is undecided, since the lowest states are too close to rank with confidence.", "The electrons with a U may settle in several states, and this is the lowest that a search found in this cell."]}, "run_times": {"this_property": ["r²SCAN+U single point with electric field gradients (28 atoms, 90 k-points, spin-polarised): 6.1 min on 16 vCPUs (Intel Xeon).", "r²SCAN+U single point (28 atoms, 90 k-points, spin-polarised): 5.5 min on 16 vCPUs (Intel Xeon).", "Together these used 3.1 vCPU-hours."]}}